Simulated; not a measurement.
{"formula": "SrGe2O5", "space_group": "Cmce", "property": "band gap under pressure", "method": {"name": "r²SCAN, from cells of slightly less and more volume with the shape and atoms relaxed, at 0 K", "program": "dft", "known_error": "In our tests of r²SCAN on nine mostly stiff crystals without moments, the gap's dE/d ln V was on average 1.0 eV from the measured one and its dE/dP 7 meV per GPa, though a soft crystal's error per GPa can be many times that."}, "notes": ["The remaining notes are on the crystal's structure and ground state.", "The gap in r²SCAN is typically 20 to 30% too narrow, by our tests."], "structure": {"cell": {"a": 5.463, "b": 9.726, "c": 13.768}, "sites": [["Sr", "8f", 0, 0.162, 0.0833], ["Ge", "8f", 0, 0.0052, 0.6365], ["Ge", "8f", 0, 0.1735, 0.8214], ["O", "8e", 0.25, 0.2501, 0.25], ["O", "8f", 0, 0.0046, 0.7623], ["O", "8f", 0, 0.1672, 0.4059], ["O", "16g", 0.2419, 0.0935, 0.9126]], "relaxed_in": "r²SCAN", "starting_structure": "a calculated one from the Open Quantum Materials Database"}, "values": {"gap_slope_with_pressure_meV_per_GPa": 46.3, "gap_slope_with_log_volume_eV": -5.43, "least_direct_gap_slope_with_log_volume_eV": -5.43, "hydrostatic_bulk_modulus_GPa": 117}, "ground_state": {"method": "r²SCAN", "program": "dft", "energy_above_hull_meV_per_atom": 19, "band_gap_eV": 2.97, "magnetic_order": "none"}, "notes_on_the_results": {"notes": ["With 2% less and more volume (steps of 0.02 in ln V), and the shape and atoms relaxed, the pressure changes by +2.53 and −2.17 GPa, which is a bulk modulus of 117 GPa. Each 1% of volume changes a by 0.20%, b by 0.26% and c by 0.54%.", "The r²SCAN gap changes by +114 meV when squeezed and by −103 meV when stretched, so dE/d ln V is −5.43 eV and dE/dP is 46.3 meV per GPa.", "The gap stays direct, so the least direct gap has nearly the same slope.", "The remaining notes are on the crystal's structure and ground state.", "Another structure of this formula, one built by analogy in space group P-1, lies 9 meV per atom below the crystal."]}, "run_times": {"this_property": ["r²SCAN relaxation in a fixed cell, 6 runs (32 atoms, 147 k-points): from 18 s (2 steps) to 72 s (5 steps) on 16 vCPUs, summing to 3.7 min.", "r²SCAN single point with band energies, 3 runs (32 atoms, 30 k-points, bands at 54 k-points): 13 to 32 s each on 16 vCPUs, summing to 59 s.", "Together these used 75 vCPU-minutes."]}}